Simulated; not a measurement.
{"formula": "NaH4F5", "space_group": "I4_1/a", "property": "band gap", "method": {"name": "HSE06, without phonons or spin–orbit coupling, but for the values that name the coupling", "program": "dft"}, "notes": ["Coordinates of k are in the reciprocal axes of the conventional cell."], "values": {"band_gap_eV": 9.9, "gap_type": "direct", "valence_top_at": "Γ", "conduction_bottom_at": "Γ", "least_direct_gap_eV": 9.9, "band_gap_with_spin_orbit_eV": 9.9}, "structure": {"origin_choice": 2, "cell": {"a": 5.938, "c": 11.539}, "sites": [["Na", "4a", 0, 0.25, 0.125], ["H", "16f", 0.1219, 0.0775, 0.6889], ["F", "4b", 0, 0.25, 0.625], ["F", "16f", 0.2126, 0.0442, 0.9801]], "relaxed_in": "r²SCAN", "starting_structure": "a calculated one from the Open Quantum Materials Database"}, "ground_state": {"method": "r²SCAN", "program": "dft", "energy_above_hull_meV_per_atom": 0, "band_gap_eV": 8.38, "magnetic_order": "none"}, "notes_on_the_results": {"notes": ["The valence bands are as high at the zone-boundary point k = (0, 0, 1), to within 0.01 eV.", "Spin–orbit coupling doesn't change the gap in r²SCAN on this structure, and so is taken not to change HSE06's."], "on_the_method": {"known_error": "In our tests on 19 halides to which it gave over 6 eV, HSE06 was 2 eV narrower than the measured gap on average."}}, "run_times": {"this_property": ["HSE06 single point with band energies (20 atoms, 32 k-points, bands at 3 k-points): 10 s on 16 vCPUs (AMD EPYC).", "r²SCAN+SOC single point with band energies (20 atoms, 4×4×4 k-mesh, with a search for the band edges over many further k-points): 4 s on 16 vCPUs (AMD EPYC).", "Together these used 3.7 vCPU-minutes.", "Of these, the runs added for a study of the band edges with spin–orbit coupling (methods run: r²SCAN+SOC) used 64 vCPU-seconds.", "A calculation may also rest on runs that weren't added for it."]}}